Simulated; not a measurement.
{"series": "Ions by the loss of PF3 from MCp(CO)(PF3), in the gas", "what_changes": "the central atom, M", "about": "These values are gathered from the members' own records, and the series may have further members that aren't given here. A pair of members is compared in the methods that have both. The methods disagree on it if two put it in opposite orders, each by more than any stated margin, and it's otherwise too close to tell if one is within that margin. Signs are counted likewise. A percentage is null where the mean size is within the margin. Agreement between methods doesn't show that they're right.", "quantities": [{"quantity": "the threshold at 0 K of dissociative attachment, with the electron on what is lost, in eV", "methods_and_checks": ["A threshold is the least energy that an electron has to bring for the parts at rest, with no barrier or resonance calculated, and a negative one means that the step gives out energy. Single points in PySCF, in a triple-zeta basis with diffuse functions (quadruple zeta for CCSD(T)), on ωB97X-D3(BJ) structures, with a shared spin–orbit shift and, unless the value is vertical, zero-point energy. A member may never have been made. Each ion has the lowest form that any start reached. Other isomers weren't searched for, and may lie lower. Thresholds of attachment aren't checked against measurements."], "members": [{"member": "e⁻ + MnCp(CO)(PF3) → MnCp(CO) + PF3⁻", "note": "The methods disagree on the spin of MnCp(CO)(PF3): the singlet is lower in B2GP-PLYP-D3(BJ), by up to 0.20 eV. The relaxed MnCp(CO)(PF3) is taken as the triplet in every method. In the reference determinant of B2GP-PLYP-D3(BJ), MnCp(CO)(PF3) is a mixture of spins (⟨S²⟩ is 2.24, against 2.00 for a pure triplet), which makes B2GP-PLYP-D3(BJ) less sure. Its own record has more doubts.", "ωB97M-V": 1.21, "PBE0-D3(BJ)": 1.07, "r²SCAN-D4": 1.55, "B2GP-PLYP-D3(BJ)": 1.92}, {"member": "e⁻ + RhCp(CO)(PF3) → RhCp(CO) + PF3⁻", "note": "The methods disagree on the spin of RhCp(CO): the triplet is lower in r²SCAN-D4, by up to 0.03 eV. The relaxed RhCp(CO) is taken as the singlet in every method.", "ωB97M-V": 2.64, "PBE0-D3(BJ)": 2.66, "r²SCAN-D4": 2.75, "B2GP-PLYP-D3(BJ)": 2.98}, {"member": "e⁻ + IrCp(CO)(PF3) → IrCp(CO) + PF3⁻", "note": "The singlet of IrCp(CO) lies too close to its triplet to be sure of its spin.", "ωB97M-V": 3.28, "PBE0-D3(BJ)": 3.24, "r²SCAN-D4": 3.17, "B2GP-PLYP-D3(BJ)": 3.63}], "agreement": {"margin": 0.05, "all methods": {"on_each_member's_sign": {"agree": 3, "disagree": 0}, "on_each_pair's_order": {"agree": 3, "disagree": 0}}, "PBE0-D3(BJ) against ωB97M-V": {"on_each_member's_sign": {"agree": 3, "disagree": 0}, "on_each_pair's_order": {"agree": 3, "disagree": 0}, "mean_difference": -0.0533, "mean_absolute_difference_as_percent_of_the_mean_size": 2.8, "mean_absolute_difference_in_changes_between_members_as_percent_of_their_mean_size": 7.7}, "r²SCAN-D4 against ωB97M-V": {"on_each_member's_sign": {"agree": 3, "disagree": 0}, "on_each_pair's_order": {"agree": 3, "disagree": 0}, "mean_difference": 0.113, "mean_absolute_difference_as_percent_of_the_mean_size": 7.9, "mean_absolute_difference_in_changes_between_members_as_percent_of_their_mean_size": 21.7}, "B2GP-PLYP-D3(BJ) against ωB97M-V": {"on_each_member's_sign": {"agree": 3, "disagree": 0}, "on_each_pair's_order": {"agree": 3, "disagree": 0}, "mean_difference": 0.467, "mean_absolute_difference_as_percent_of_the_mean_size": 19.6, "mean_absolute_difference_in_changes_between_members_as_percent_of_their_mean_size": 17.9}}}, {"quantity": "the threshold at 0 K of dissociative ionisation, in eV", "methods_and_checks": ["A threshold is the least energy that an electron has to bring for the parts at rest, with no barrier or resonance calculated, and a negative one means that the step gives out energy. Single points in PySCF, in a triple-zeta basis with diffuse functions (quadruple zeta for CCSD(T)), on ωB97X-D3(BJ) structures, with a shared spin–orbit shift and, unless the value is vertical, zero-point energy. A member may never have been made. Each ion has the lowest form that any start reached. Other isomers weren't searched for, and may lie lower. The check that follows covers only the members that are marked as within it. On 16 measured thresholds of dissociative ionisation (of halomethanes, three hydrides and three carbonyls), ωB97M-V is off by a mean of 0.25 eV (2.1%), which passes the limit of 3% that was set beforehand, as do its trends."], "members": [{"member": "e⁻ + MnCp(CO)(PF3) → MnCp(CO)⁺ + PF3 + 2 e⁻", "note": "The methods disagree on the spin of MnCp(CO)(PF3): the singlet is lower in B2GP-PLYP-D3(BJ), by up to 0.20 eV. The relaxed MnCp(CO)(PF3) is taken as the triplet in every method. In the reference determinant of B2GP-PLYP-D3(BJ), MnCp(CO)(PF3) is a mixture of spins (⟨S²⟩ is 2.24, against 2.00 for a pure triplet), which makes B2GP-PLYP-D3(BJ) less sure.", "ωB97M-V": 6.95, "PBE0-D3(BJ)": 7.07, "r²SCAN-D4": 7.83, "B2GP-PLYP-D3(BJ)": 7.4}, {"member": "e⁻ + RhCp(CO)(PF3) → RhCp(CO)⁺ + PF3 + 2 e⁻", "ωB97M-V": 9.02, "PBE0-D3(BJ)": 9.21, "r²SCAN-D4": 9.38, "B2GP-PLYP-D3(BJ)": 9.53}, {"member": "e⁻ + IrCp(CO)(PF3) → IrCp(CO)⁺ + PF3 + 2 e⁻", "ωB97M-V": 9.79, "PBE0-D3(BJ)": 9.97, "r²SCAN-D4": 10.08, "B2GP-PLYP-D3(BJ)": 10.18}], "agreement": {"margin": 0.05, "all methods": {"on_each_member's_sign": {"agree": 3, "disagree": 0}, "on_each_pair's_order": {"agree": 3, "disagree": 0}}, "PBE0-D3(BJ) against ωB97M-V": {"on_each_member's_sign": {"agree": 3, "disagree": 0}, "on_each_pair's_order": {"agree": 3, "disagree": 0}, "mean_difference": 0.163, "mean_absolute_difference_as_percent_of_the_mean_size": 1.9, "mean_absolute_difference_in_changes_between_members_as_percent_of_their_mean_size": 2.5}, "r²SCAN-D4 against ωB97M-V": {"on_each_member's_sign": {"agree": 3, "disagree": 0}, "on_each_pair's_order": {"agree": 3, "disagree": 0}, "mean_difference": 0.51, "mean_absolute_difference_as_percent_of_the_mean_size": 5.9, "mean_absolute_difference_in_changes_between_members_as_percent_of_their_mean_size": 20.8}, "B2GP-PLYP-D3(BJ) against ωB97M-V": {"on_each_member's_sign": {"agree": 3, "disagree": 0}, "on_each_pair's_order": {"agree": 3, "disagree": 0}, "mean_difference": 0.45, "mean_absolute_difference_as_percent_of_the_mean_size": 5.2, "mean_absolute_difference_in_changes_between_members_as_percent_of_their_mean_size": 4.2}}}, {"quantity": "the threshold at 0 K of dissociative attachment, with the electron on what remains, in eV", "methods_and_checks": ["A threshold is the least energy that an electron has to bring for the parts at rest, with no barrier or resonance calculated, and a negative one means that the step gives out energy. Single points in PySCF, in a triple-zeta basis with diffuse functions (quadruple zeta for CCSD(T)), on ωB97X-D3(BJ) structures, with a shared spin–orbit shift and, unless the value is vertical, zero-point energy. A member may never have been made. Each ion has the lowest form that any start reached. Other isomers weren't searched for, and may lie lower. Thresholds of attachment aren't checked against measurements."], "members": [{"member": "e⁻ + MnCp(CO)(PF3) → MnCp(CO)⁻ + PF3", "note": "The methods disagree on the spin of MnCp(CO)(PF3): the singlet is lower in B2GP-PLYP-D3(BJ), by up to 0.20 eV. The relaxed MnCp(CO)(PF3) is taken as the triplet in every method. In the reference determinant of B2GP-PLYP-D3(BJ), MnCp(CO)(PF3) is a mixture of spins (⟨S²⟩ is 2.24, against 2.00 for a pure triplet), which makes B2GP-PLYP-D3(BJ) less sure. Its own record has more doubts.", "ωB97M-V": 0.35, "PBE0-D3(BJ)": 0.27, "r²SCAN-D4": 0.53, "B2GP-PLYP-D3(BJ)": 1.1}, {"member": "e⁻ + RhCp(CO)(PF3) → RhCp(CO)⁻ + PF3", "ωB97M-V": 0.83, "PBE0-D3(BJ)": 0.94, "r²SCAN-D4": 0.93, "B2GP-PLYP-D3(BJ)": 1.0}, {"member": "e⁻ + IrCp(CO)(PF3) → IrCp(CO)⁻ + PF3", "ωB97M-V": 1.38, "PBE0-D3(BJ)": 1.47, "r²SCAN-D4": 1.39, "B2GP-PLYP-D3(BJ)": 1.47}], "agreement": {"margin": 0.05, "all methods": {"on_each_member's_sign": {"agree": 3, "disagree": 0}, "on_each_pair's_order": {"agree": 2, "disagree": 1}}, "PBE0-D3(BJ) against ωB97M-V": {"on_each_member's_sign": {"agree": 3, "disagree": 0}, "on_each_pair's_order": {"agree": 3, "disagree": 0}, "mean_difference": 0.04, "mean_absolute_difference_as_percent_of_the_mean_size": 10.9, "mean_absolute_difference_in_changes_between_members_as_percent_of_their_mean_size": 18.4}, "r²SCAN-D4 against ωB97M-V": {"on_each_member's_sign": {"agree": 3, "disagree": 0}, "on_each_pair's_order": {"agree": 3, "disagree": 0}, "mean_difference": 0.0967, "mean_absolute_difference_as_percent_of_the_mean_size": 11.3, "mean_absolute_difference_in_changes_between_members_as_percent_of_their_mean_size": 16.5}, "B2GP-PLYP-D3(BJ) against ωB97M-V": {"on_each_member's_sign": {"agree": 3, "disagree": 0}, "on_each_pair's_order": {"agree": 2, "disagree": 1}, "mean_difference": 0.337, "mean_absolute_difference_as_percent_of_the_mean_size": 39.5, "mean_absolute_difference_in_changes_between_members_as_percent_of_their_mean_size": 64.1}}}]}